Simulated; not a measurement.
{"formula": "Hf2PtAl2", "space_group": "P4/mbm", "property": "electric field gradients and quadrupole couplings", "method": {"name": "r²SCAN", "program": "dft", "known_error": "These runs use's own PAW data, which differ from the ground state's."}, "notes": ["The gradients are for atoms at rest. Vzz is the tensor's principal value of largest size. A coupling is the size of eQVzz/h, for the isotope's tabulated quadrupole moment Q (Stone, IAEA, INDC(NDS)-0833, 2021).", "Spin–orbit coupling is left out, which can move the gradients at and beside Hf and Pt. In our tests it moved some heavy elements' by next to nothing, and Bi's in Bi₂Se₃ by over half.", "We haven't compared a gradient at Pt with measurement, so the known error doesn't cover it."], "caution": "Some of these results are doubtful; see the notes after them.", "values": {"sites": {"Hf": {"Vzz_1e21_V_per_m2": -17.0, "asymmetry": 0.12, "isotope": "177Hf", "quadrupole_coupling_size_MHz": 1384, "highest_NQR_line_MHz": 296}, "Pt": {"Vzz_1e21_V_per_m2": -5.36, "asymmetry": 0.0, "Vzz_axis": "along c"}, "Al": {"Vzz_1e21_V_per_m2": 0.91, "asymmetry": 0.24, "isotope": "27Al", "quadrupole_coupling_size_MHz": 3.22, "highest_NQR_line_MHz": 0.954}}}, "structure": {"cell": {"a": 6.427, "c": 4.294}, "sites": [["Hf", "4g", 0.1685, 0.6685, 0], ["Pt", "2b", 0, 0, 0.5], ["Al", "4h", 0.3606, 0.8606, 0.5]], "relaxed_in": "r²SCAN", "starting_structure": "a calculated one from the Alexandria database"}, "ground_state": {"method": "r²SCAN", "program": "dft", "energy_above_hull_meV_per_atom": 59, "magnetic_order": "none"}, "notes_on_the_results": {"notes": ["By Löwdin's projections in the DFT code, Pt's d orbitals hold 8.92 electrons, and dxy + dx²−y² − (dxz + dyz)/2 − dz² is −0.11, with z along the axis of Vzz. These counts move charge from anions to cations, so they compare only between sites with like neighbours, and to about 0.03 electron. A positive imbalance makes Vzz more positive, but uneven p orbitals, which aren't counted, often outweigh it.", "The gradient at Pt is what is left of large parts that cancel.", "At Hf and Al, a coarser mesh of k-points may change the gradient by up to a quarter, or by 0.04 × 10²¹ V/m² where it is small."]}, "run_times": {"this_property": ["r²SCAN single point with electric field gradients (10 atoms, 2,106 k-points): 69 s on 4 vCPUs (Intel Xeon).", "r²SCAN single point with electric field gradients on a coarser k-mesh as a check (10 atoms, 980 k-points): 27 s on 4 vCPUs (Intel Xeon).", "r²SCAN single point (10 atoms, 504 k-points): 30 s on 4 vCPUs (AMD EPYC).", "Together these used 8.4 vCPU-minutes."]}}